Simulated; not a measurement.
{"formula": "LiTaO2", "space_group": "P6_3/mmc", "property": "effective masses", "method": {"name": "r²SCAN without spin–orbit coupling or phonons, as the bare bands' conductivity masses, averaged over each edge's carriers at 300 K", "program": "The DFT code and BoltzTraP2 26.3.1", "known_error": "In our tests against HSE06 with spin–orbit coupling, r²SCAN's mean masses were 8% off for the electrons of 12 semiconductors and 13% off for the holes of nine, which were mostly too light."}, "notes": ["A carrier's mass is the harmonic mean over directions.", "The distance to the next band is the least at one k-point, among the states within 0.1 eV of the edge.", "Spin–orbit coupling on its heavy atoms can change the masses markedly.", "The remaining notes are on the crystal's structure and ground state.", "The gap in r²SCAN is typically 20 to 30% too narrow, by our tests.", "With spin–orbit coupling a gap in r²SCAN is usually too narrow, so it needn't be nearer the real one than the gap without."], "values": {"electron_mass_mₑ": 2.4, "electron_masses_by_direction_mₑ": {"in the ab plane": 2.0, "along c": 4.1}, "electron_density_of_states_mass_mₑ": 6.2, "effective_density_of_conduction_states_at_300_K_per_cm3": 3.8e+20, "conduction_bottom_at": "Γ", "distance_to_the_next_conduction_band_eV": 0.0, "hole_mass_mₑ": 0.71, "hole_masses_by_direction_mₑ": {"in the ab plane": 0.57, "along c": 1.5}, "hole_density_of_states_mass_mₑ": 0.76, "effective_density_of_valence_states_at_300_K_per_cm3": 1.7e+19, "valence_top_at": "Γ", "distance_to_the_next_valence_band_eV": 0.32}, "structure": {"cell": {"a": 2.891, "c": 10.481}, "sites": [["Li", "2a", 0, 0, 0], ["Ta", "2c", "1/3", "2/3", 0.25], ["O", "4f", "1/3", "2/3", 0.6227]], "relaxed_in": "r²SCAN", "starting_structure": "a calculated one from the Alexandria database"}, "ground_state": {"method": "r²SCAN", "program": "dft", "energy_above_hull_meV_per_atom": 0, "magnetic_order": "none"}, "notes_on_the_results": {"notes": ["Two bands meet at the conduction bottom."]}, "run_times": {"this_property": ["r²SCAN single point with band energies, 6 runs (8 atoms, 192 k-points): from 2 s (bands at 117 k-points) to 6 s (bands at 320 k-points) on 4 vCPUs, summing to 26 s.", "BoltzTraP2, band interpolation and Boltzmann transport (8 atoms, 6 bands, 385 irreducible k-points): 52 s on 4 vCPUs (AMD EPYC).", "Together these used 5.2 vCPU-minutes."]}}